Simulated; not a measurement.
{"formula": "Mo2Be3B2", "space_group": "C2/m", "property": "orbital make-up of the electronic states", "method": {"name": "r²SCAN, with Löwdin's projections of the states", "program": "our DFT code", "known_error": "In our tests on 61 crystals, our DFT code and VASP agreed within 0.05 eV on a centre and 1 point on a share nine times in ten, but another choice of orbitals often changes a share by 10 to 60% of itself, and typically moves a centre by 0.1 eV, or by 0.3 for an early metal's d and 0.7 for a metal's p."}, "notes": ["Our DFT code projects the states on free atoms' orbitals, made orthogonal by Löwdin's method, and our own script averages over energy, so counts and shares are approximate.", "A shell's centre is the mean energy of the middle 80% of its filled states, over all its element's atoms, and its marks are the means around their 10% and 90% points. Its count includes its share of the bonds, so a formally empty shell has one too.", "Energies are from the Fermi level, and states are counted down to −17 eV. A shell may have gaps between its marks, so its centre is a mean and needn't be a level. Weight in a distant band can pull a mark far out, and the centre too.", "Densities of states are of both spins, and are converged to about 5%, except beside narrow peaks and in dips. Those at the Fermi level are averaged over about 0.1 eV, so beside a steep edge they take in its tail.", "The rest of the states lies in shells that aren't named, such as most elements' outer s, or in no orbital, as between the atoms. Most metals' empty p shells aren't projected on, so their neighbours' counts and shares take in part of that weight."], "values": {"filled_shells": {"Mo 4d": {"electrons_per_atom": 5.2, "centre_eV": -3.28, "lower_mark_eV": -7.0, "upper_mark_eV": -0.7}, "B 2p": {"electrons_per_atom": 2.4, "centre_eV": -4.8, "lower_mark_eV": -8.3, "upper_mark_eV": -2.0}}, "states_at_the_fermi_level_per_eV_per_atom": 0.25, "mean_states_per_eV_per_atom_in_ranges_from_the_fermi_level": {"−1.5 to 0 eV": 0.26, "−0.3 to 0 eV": 0.25, "0 to 0.3 eV": 0.24, "0 to 1.5 eV": 0.28}, "shares_at_the_fermi_level_percent": {"Mo 4d": 76, "B 2p": 9, "the rest": 15}, "states_at_the_fermi_level_per_eV_per_atom_of_its_element": {"Mo 4d": 0.67, "B 2p": 0.076}}, "structure": {"cell": {"a": 8.091, "b": 3.136, "c": 5.257, "beta": 101.53}, "sites": [["Mo", "4i", 0.3746, 0, 0.6675], ["Be", "2a", 0, 0, 0], ["Be", "4i", 0.3151, 0, 0.1438], ["B", "4i", 0.0838, 0, 0.6396]], "relaxed_in": "r²SCAN", "starting_structure": "a calculated one from the Alexandria database"}, "ground_state": {"method": "r²SCAN", "program": "our DFT code", "energy_above_hull_meV_per_atom": 8, "magnetic_order": "none"}, "notes_on_the_results": {"notes": ["Within 1.5 eV of the Fermi level the density of states, per eV and atom and averaged over about 0.1 eV, is highest (0.33) at the upper end of that range. Within 1.5 eV of the Fermi level it is lowest (0.17) at −1.40 eV."]}, "run_times": {"this_property": ["Our DFT code, r²SCAN single point with density of states (7 atoms, 1,008 k-points, 6,292-point k-mesh for the density of states): 20 s on 16 vCPUs (Intel Xeon)."]}}